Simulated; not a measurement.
{"property": "capture of carriers at a defect's level", "host": "β-Ga₂O₃", "formula": "Ga2O3", "space_group": "C2/m", "defect": "Zn on a site of Ga next to a vacancy of O", "symbol": "Zn_Ga–v_O", "level": "(0/-1)", "lies_on": "site 1 of O's 3 kinds (3 Ga at a mean 1.91 Å in the crystal) and site 2 of Ga's 2 kinds (6 O at a mean 2.00 Å in the crystal)", "method": "Every value is calculated by DFT, and not measured, in our plane-wave PAW DFT code. Each is under its method's name: the screened hybrid HSE06; DD-r²SCAN, which is r²SCAN with a share of 1/ε∞ = 0.265 of unscreened exact exchange; the middle-range hybrid HISS; or plain r²SCAN, whose gap is too narrow. The cell has 170 sites, on r²SCAN's lattice, with one mean-value k-point and smooth cutoffs centred on 510 eV (HSE06 and HISS) and 540 eV (DD-r²SCAN and r²SCAN). Each charge's start came from a search of many sites, shapes and spins in r²SCAN and HSE06, on an earlier build. HSE06 relaxed those starts. To find two states that a downhill path joins, one charge's structure is then given the other charge and relaxed. Each method relaxed both states at those spins, and followed each along the line through the minima, with closed shells kept unpolarised. Lower electronic states were searched for at both minima's structures, and not at the other points. The points take a looser SCF tolerance than the default, which moved a test's energy by under 0.2 meV. Where the carrier leaves its orbital on the defect, the difference of the two curves is extended as a straight line. Levels have Kumagai and Oba's correction (Phys. Rev. B 89, 195205), and count from that method's own band edges. The ions beyond the cell are added, as a second vibration that a point charge displaces, to the relaxation energies, Huang–Rhys factors, light, barriers and cross-sections. Cross-sections follow Alkauskas, Yan and Van de Walle (Phys. Rev. B 90, 075202), on each method's anharmonic curves. All take HSE06's electron–phonon coupling with the bands within 26 meV of the edge, uncorrected for the cell's charge, and a point charge's Sommerfeld factor at HSE06's harmonic mean mass. That analysis is by our own code. There is no spin–orbit coupling, dispersion term, vibrational entropy or narrowing of the gap by vibrations.", "lab_check": {"result": "This kind missed most of the marks that were set before it was compared with measurements. Only its levels passed. The figures are HSE06's, mostly for Si, Ge and GaN, and no gate oxide or silicon nitride was checked.", "levels": "Passed in HSE06 and DD-r²SCAN, and missed in the other two. 55 of 57 were found, and missed by 0.13 eV on average (10% of the gap), and by up to 0.67. DD-r²SCAN's missed by 0.13, HISS's by 0.18 and r²SCAN's by 0.28. Differences within a host missed by 0.14 eV, which is 90% of their mean size, though those over 0.2 eV had the right sign in 93% of pairs. The only three in oxides (Ga₂O₃ and ZnO) were all about 0.4 eV too shallow (34 to 71% of their depth). HSE06's gaps of GaN and AlN are 8% too narrow, and the other hybrids' 5 to 16% too wide. Oxides' gaps may be further off.", "relaxation_energies": "Missed. 20 were too large by 0.17 eV on average (53% of the measured mean), as an offset and not a factor, and the other hybrids' were larger still. In GaN about 0.07 eV of that comes from how the measured ones are defined. Changes within a host were good to 28%, and those over 0.1 eV had the right sign in 96% of pairs. Ten phonon energies were 37% too low, largely as they leave out the ions beyond the cell.", "light": "Missed. All 16 energies were too low, by 0.45 eV on average (17%; DD-r²SCAN's missed by 12% and HISS's by 11%) and by up to 1.3 in ZnO, though changes over 0.2 eV within a host all had the right sign. Ten widths in GaN were within 11% on average, but their order was unreliable.", "cross_sections": "Missed badly. 30 of 44 got a value. The 16 that release under three times their relaxation energy were off by a median factor of 10, and by up to 10⁵. The other 14 were off by a median factor of about 6,000, and by up to 10¹⁰ or more, nearly all too low, as were all 7 at attractive centres.", "barriers": "Missed. The cross-sections' own had a value for only 11, which missed by 0.02 eV on average, or as much as their size. Of the 16 classical barriers on the curves, 8 were under 0.1 eV, and the rest were 0.12 to 2.3 eV. So a high barrier or a small cross-section here doesn't show that the real capture is slow."}, "known_error": "A random sample, of 69 levels of 25 defects, was repeated in HSE06 in a cell about twice as large, at one k-point. In gaps over 2 eV the levels moved by 0.3% of the gap on average, the relaxation energies by 1.5% of their mean and the barriers by 5% of theirs. In narrower gaps those were 1.3%, 7% and 27%, the last mostly in a few cases. Cross-sections typically moved under twofold, but at worst by over 10⁵ (in Ge). By the later, fuller set of those repeats, about one in nine distances between the minima, and one in seven Huang–Rhys factors, moved by 10% or more. Searching 26 crossings in all coordinates changed their barriers by about 20% of their mean, and lowered 5 by over 0.1 eV. In a small cell, VASP's HSE06 repeated 172 sums of the two relaxation energies to 0.3% of their mean in the wider gaps, and to 0.5% in the narrower. In one more it ended in another electronic state, and was 55% higher. A barrier that rests on an extended curve is rough. Searching 61 defects again, with three times the random moves, found a lower state at 7 of their 183 stable charges (4%).", "definitions": "Q is the mass-weighted distance along the straight line from the higher charge's minimum (x = 0) to the lower's (x = 1). A charge's relaxation energy is its energy at the other's structure above its own minimum. Its phonon energy is from the cell's curvature along Q about that minimum, and its Huang–Rhys factor counts the phonons in its relaxation. A barrier on the curves is the least classical energy at which the two states meet, with the carrier at its band's edge. Tunnelling or a crossing off the line can make a real activation energy far lower, and a repulsive centre's field adds to it. Marcus's is (released − λ)²/4λ, for the mean relaxation energy λ, where the two are within twofold. A capture is inverted if it releases more than the final charge's relaxation energy. Light's energies are vertical ones, between the level and that band's edge. They're given where they lie in the gap and both charges keep the carrier on the defect, and don't show that it glows. A width is at half height, for a Gaussian. It takes one vibration along the line for all those in the cell, and so is narrower than they would give wherever soft and stiff ones both take part. A cross-section is for direct capture by many phonons alone, into one final structure, and is the coefficient over √(3kT/m), with the density-of-states mass. It leaves out capture through excited or hydrogen-like states, other vibrations, Auger capture and light, so a real one can be far larger. The carrier is taken to be in its band, though many oxides trap holes by themselves. A host's atom between the sites, with an empty site beside it, has sometimes just swung aside by about 1 Å, with its bonds whole. A small v is a vacancy.", "notes_with_values_in_HSE06_unless_they_name_another_method": ["In this host HSE06 traps a hole with no defect, about 0.24 eV from its band's edge. So a defect binds one only by as much as its level is deeper than that.", "Some of these results are doubtful; see the notes after them."], "band_gap_eV": {"HSE06": 4.21, "DD-r²SCAN": 5.54, "HISS": 5.39, "r²SCAN": 3.02}, "level_above_valence_band_eV": {"HSE06": 3.16, "DD-r²SCAN": 4.03, "HISS": 3.95, "r²SCAN": 2.27}, "distance_between_the_minima_u½Å": {"HSE06": 4.24, "DD-r²SCAN": 4.22, "HISS": 5.68, "r²SCAN": 4.15}, "longest_move_of_an_atom_Å": {"HSE06": 0.31, "DD-r²SCAN": 0.32, "HISS": 0.57, "r²SCAN": 0.31}, "part_of_each_relaxation_energy_from_ions_beyond_the_cell_eV": 0.3, "states": [{"charge": 0, "net_spin_μB": 1, "structure_in_HSE06": "One Zn lies on a 6-fold site of Ga, with 5 O at 1.96 to 2.16 Å. A 3-fold site of O is empty, 2.07 Å from the Zn.", "relaxation_energy_eV": {"HSE06": 1.43, "DD-r²SCAN": 1.51, "HISS": 2.01, "r²SCAN": 1.28}, "phonon_energy_meV": {"HSE06": 23, "DD-r²SCAN": 24, "HISS": 26, "r²SCAN": 22}, "Huang_Rhys_factor": {"HSE06": 52.0, "DD-r²SCAN": 54.0, "HISS": 69.0, "r²SCAN": 48.0}}, {"charge": -1, "net_spin_μB": 0, "structure_in_HSE06": "One Zn lies on a 6-fold site of Ga, with 5 O at 1.99 to 2.19 Å. A 3-fold site of O is empty, 1.94 Å from the Zn.", "relaxation_energy_eV": {"HSE06": 1.2, "DD-r²SCAN": 1.28, "HISS": 1.37, "r²SCAN": 1.07}, "phonon_energy_meV": {"HSE06": 23, "DD-r²SCAN": 24, "HISS": 22, "r²SCAN": 22}, "Huang_Rhys_factor": {"HSE06": 42.0, "DD-r²SCAN": 45.0, "HISS": 52.0, "r²SCAN": 38.0}}], "electron_capture": {"reaction": "Zn_Ga–v_O(0) + e⁻ → Zn_Ga–v_O(-1)", "centre": "neutral", "energy_released_eV": {"HSE06": 1.05, "DD-r²SCAN": 1.51, "HISS": 1.44, "r²SCAN": 0.75}, "barrier_on_the_curves_eV": {"HSE06": 0.01, "DD-r²SCAN": 0.02, "HISS": 0.0, "r²SCAN": 0.03}, "Marcus's_barrier_eV": {"HSE06": 0.01, "DD-r²SCAN": 0.0, "HISS": 0.01, "r²SCAN": 0.04}, "emitted_light_eV": {"DD-r²SCAN": 0.23, "HISS": 0.07}, "absorbed_light_that_frees_the_carrier_eV": {"HSE06": 2.48, "DD-r²SCAN": 3.02, "HISS": 3.45, "r²SCAN": 2.04}, "doubts_on_the_cross_section": "A value over 1.6e-13 cm² passes what s-wave scattering allows at 300 K, so it only shows that the capture is very fast.", "direct_multiphonon_cross_section_at_300_K_cm²": {"HSE06": 2.9e-13, "DD-r²SCAN": 2.5e-13, "HISS": 6.8e-13, "r²SCAN": 1.1e-13}, "its_range_among_the_hybrids_in_decades": 0.4, "in_HSE06": {"coupling_eV_per_u½Å": 0.13, "coupling_taken_at": "Zn_Ga–v_O(-1)", "Sommerfeld_factor_at_300_K": 1.0, "coefficient_at_300_K_cm³_per_s": 6.4e-06, "cross_section_cm²": {"150 K": 4.6e-13, "450 K": 2.1e-13}, "its_activation_energy_near_300_K_eV": -0.02}}, "hole_capture": {"reaction": "Zn_Ga–v_O(-1) + h⁺ → Zn_Ga–v_O(0)", "centre": "attractive", "energy_released_eV": {"HSE06": 3.16, "DD-r²SCAN": 4.03, "HISS": 3.95, "r²SCAN": 2.27}, "barrier_rests_on_an_extended_curve_in": "DD-r²SCAN", "Marcus's_barrier_eV": {"HSE06": 0.65, "DD-r²SCAN": 1.24, "HISS": 0.76, "r²SCAN": 0.25}, "emitted_light_eV": {"HSE06": 1.73, "DD-r²SCAN": 2.52, "HISS": 1.94, "r²SCAN": 0.98}, "its_width_at_0_K_eV": {"HSE06": 0.52, "DD-r²SCAN": 0.54, "HISS": 0.55, "r²SCAN": 0.49}, "absorbed_light_that_frees_the_carrier_eV": {"DD-r²SCAN": 5.31, "HISS": 5.32}, "doubts_on_the_cross_section": "An attractive centre often captures much faster through its hydrogen-like states.", "direct_multiphonon_cross_section_at_300_K_cm²": {"HSE06": 1.8e-20, "DD-r²SCAN": "under 1e-24", "HISS": 2.9e-21, "r²SCAN": 1.9e-16}, "in_HSE06": {"coupling_eV_per_u½Å": 0.006, "coupling_taken_at": "Zn_Ga–v_O(0)", "Sommerfeld_factor_at_300_K": 28.0, "coefficient_at_300_K_cm³_per_s": 1.1e-13, "cross_section_cm²": {"150 K": 1.3e-21, "450 K": 1.9e-19}, "its_activation_energy_near_300_K_eV": 0.14}}, "agreement_between_methods": {"the_level_lies": {"in the gap's upper half": "HSE06, DD-r²SCAN, HISS and r²SCAN"}, "the_lower_barrier_on_the_curves_is": {"the electron's": "HSE06, DD-r²SCAN, HISS and r²SCAN"}, "the_electron's_capture_is": {"not inverted": "HSE06 and r²SCAN", "inverted": "DD-r²SCAN and HISS"}, "the_hole's_capture_is": {"inverted": "HSE06, DD-r²SCAN, HISS and r²SCAN"}, "range_of_λ_among_the_hybrids_as_percent_of_its_mean": 26}, "atoms_in_HSE06": {"orbital_that_takes_the_carrier": "By Löwdin's projections at x = 0.5 and one k-point, which can make like atoms differ, it has 42% on Ga1 (mostly p), 12% on Ga2 (mostly p) and 6% on O6 (mostly p), and 5% on the half of the atoms that is furthest from the defect.", "bonds_and_near_distances_that_change_most_Å_from_0_to_-1": ["Ga1–Ga2 3.509 → 2.917", "Ga1–Zn1 3.380 → 2.999", "Ga2–Zn1 3.291 → 3.027", "O9–Ga2 1.929 → 2.143", "Ga1–O8 1.883 → 2.023", "O4–Zn1 2.073 → 2.187", "O7–Ga1 1.846 → 1.924", "Ga1–O6 1.849 → 1.919", "Ga2–O5 1.963 → 2.021"], "shortest_distances_between_a_vacancy's_neighbours_Å": ["Ga–Zn 3.29 → 3.03 (3.04 in the perfect crystal)", "Ga–Zn 3.38 → 3.00 (3.30 in the perfect crystal)", "Ga–Ga 3.51 → 2.92 (3.30 in the perfect crystal)"], "columns": "atom | place at x = 0, in Å from the defect's middle | move to x = 1, in Å | moments at x = 0 and 1, in μB | Bader charges likewise", "nearest_atoms": ["Zn1 | -0.20 -0.81 0.61 | 0.03 0.09 -0.11 | 0.07 0.00 | 1.34 1.30", "Ga1 | -0.24 0.80 -2.36 | 0.04 0.05 0.31 | 0.44 0.00 | 1.40 1.05", "O3 | 1.76 -0.67 1.24 | 0.02 -0.01 0.01 | 0.01 0.00 | -1.34 -1.34", "O4 | -0.31 -2.34 2.01 | 0.00 0.02 -0.02 | 0.00 0.00 | -1.34 -1.34", "Ga2 | -0.22 2.48 0.73 | 0.06 -0.17 -0.24 | 0.07 0.00 | 1.97 1.79", "O6 | -1.26 2.31 -2.66 | -0.01 0.00 -0.02 | 0.07 0.00 | -1.32 -1.34", "O8 | 1.07 0.81 -3.71 | -0.01 0.01 0.07 | 0.04 0.00 | -1.34 -1.34", "O9 | -0.33 3.91 2.01 | 0.01 -0.05 -0.07 | 0.00 0.00 | -1.35 -1.35"]}, "curves_in_HSE06": {"columns": "x | Q in u½Å | the cell's energy in eV above its own minimum, of Zn_Ga–v_O(0) | of Zn_Ga–v_O(-1). Brackets mark a point that the curve leaves out, as one charge's electrons are changing their state there or before it, and a dash one that wasn't obtained.", "points": ["-1.47 | -6.21 | 2.599 | (4.210)", "-1.08 | -4.59 | 1.404 | (3.052)", "-0.72 | -3.04 | 0.606 | (2.198)", "-0.35 | -1.49 | 0.143 | (1.491)", "0.00 | 0.00 | 0.000 | 0.902", "0.25 | 1.06 | 0.071 | 0.543", "0.50 | 2.12 | 0.284 | 0.258", "0.75 | 3.18 | 0.636 | 0.068", "1.00 | 4.24 | 1.128 | 0.000", "1.36 | 5.77 | 2.091 | 0.169", "1.67 | 7.09 | 3.145 | 0.633", "1.97 | 8.34 | (4.317) | 1.443", "2.25 | 9.52 | – | 2.659"]}, "host_crystal": {"primitive_cell_Å": ["0.0000 3.0398 0.0000", "-1.3888 0.0000 5.6410", "6.1283 -1.5199 0.0022"], "supercell_matrix": [[-2, -2, -1], [-4, 1, 0], [1, -1, -2]], "nearest_image_Å": 12.6, "means_over_directions_in_r²SCAN": {"optical_permittivity": 3.78, "static_permittivity": 11.0, "mean_longitudinal_optical_phonon_meV": 80}, "masses_of_one_band_and_valley_in_HSE06": {"electron": {"density_of_states": 0.27, "harmonic_mean": 0.27}, "hole": {"density_of_states": 3.7, "harmonic_mean": 3.6}}}, "notes_on_the_results": {"notes_with_values_in_HSE06_unless_they_name_another_method": ["Zn_Ga–v_O(0) is never the lowest charge (a negative U), by at least 0.59 eV: +1 and -1 are equal at 3.16 eV from the valence band's edge, though their lowest states and its own aren't all on one kind of site.", "This Zn_Ga–v_O(-1) lies 0.59 eV above the lowest that was found at that charge, which lies on site 2 of Ga's 2 kinds (6 O at a mean 2.00 Å in the crystal) and site 3 of O's 3 kinds (3 Ga at a mean 1.87 Å in the crystal). The level between the two charges' lowest states, which needs a change of site, is at 2.57 eV from the valence band's edge."]}, "run_times": ["HSE06 relaxation and search for lower electronic states in our DFT code, 4 runs (169 atoms): 21 to 26 s each on one H100.", "HSE06 in our DFT code: both charges' relaxations, the points of both curves, and the searches for lower electronic states (169 atoms): 185 s on one H100.", "HSE06 relaxation of the perfect supercell, and band edges in the primitive cell, in our DFT code (170 atoms): 19 s on one H200.", "HSE06 electron–phonon couplings with the band edges in our DFT code (169 atoms): 158 s on one H100.", "DD-r²SCAN in our DFT code: both charges' relaxations, the points of both curves, and the searches for lower electronic states (169 atoms): 241 s on one H100.", "DD-r²SCAN relaxation of the perfect supercell, and band edges in the primitive cell, in our DFT code (170 atoms): 17 s on one H200.", "HISS in our DFT code: both charges' relaxations, the points of both curves, and the searches for lower electronic states (169 atoms): 273 s on one H100.", "HISS relaxation of the perfect supercell, and band edges in the primitive cell, in our DFT code (170 atoms): 51 s on one H200.", "r²SCAN in our DFT code: both charges' relaxations, the points of both curves, and the searches for lower electronic states (169 atoms): 847 s on 32 vCPUs (Intel Xeon 6975P-C).", "r²SCAN relaxation of the perfect supercell, and band edges in the primitive cell, in our DFT code (170 atoms): 20 s on 32 vCPUs (AMD EPYC)."]}